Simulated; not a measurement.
{"reaction": "Ga(nacnac)3 → Ga(nacnac)2 + nacnac", "what": "Loss of nacnac from tris(N,N'-dimethyl-2,4-pentanediiminato)gallium as a radical, in the gas", "ligands": {"nacnac": "N,N'-dimethyl-2,4-pentanediiminato"}, "about": "Each species is calculated as one uncharged molecule in vacuum, in its lowest form found, whatever its form in a real solid, liquid or vapour. Molecules are chosen to fill series, and some have never been made.", "series": ["Loss of nacnac from M(nacnac)3 as a radical, in the gas", "Loss of X from GaX3 as a radical, in the gas"], "method": {"program": "The DFT code, in Gaussian basis sets, with all electrons and scalar relativity (X2C).", "structures": "Shapes, conformers and spins were searched with the learned potential OrbMol-v2. The lowest few of each spin were then relaxed in PBE0-D3(BJ), which also gave the harmonic vibrations. That used x2c-TZVPPall on C and H, and the energies' basis on other atoms.", "energies": "Single points on those structures, each with a search for lower electronic states, in x2c-TZVPPall (quadruple zeta from K on) with added diffuse functions, and with no counterpoise correction. Open shells are unrestricted, and so is a singlet where that lowers it. Each species has the spin that is lowest in ωB97M-V, which is the main method. ωB97M(2) is a double hybrid.", "thermal_terms": "An ideal gas at 1 bar, of rigid rotors with PBE0-D3(BJ)'s unscaled harmonic vibrations. The entropy of modes under about 100 cm⁻¹ is damped by Grimme's formula. Only one conformer counts, so entropies and free energies of floppy molecules are rough. All the methods share these terms, and the spin–orbit shift.", "charges_and_bond_orders": "Intrinsic charges and spin populations come from the DFT code's own form of intrinsic atomic orbitals, and bond orders are Wiberg–Mayer indices in similar orbitals.", "spin_orbit_coupling": "Only degenerate radicals' first-order lowering is counted, from their PBE0 orbitals, or for a free atom from the DFT code's built-in PBE atom."}, "check_against_measurements": "This reaction counts as unchecked, as the check had too few cases like it. On 36 measured main-group bond enthalpies (nearly all to H, halogens or alkyls, and none of them to Ga or In), ωB97M-V is off by a mean of 10 kJ/mol (3.1%), and passes the marks that were set beforehand.", "check_of_the_search": "Of 139 random reactions that were searched again, with 2.5 times the effort and other random starts, 0 of 263 species and 2 of 32 saddles came out over 4 kJ/mol lower. The largest fall in a barrier was 41 kJ/mol (13%). The reaction enthalpies moved by a mean of 0.1 kJ/mol (0.04%). That leaves out 1 whose repeat hadn't ended.", "doubts": ["Some of these results are doubtful; see the notes after them."], "products_less_reactants": {"enthalpy_at_298_K_kJ_per_mol": {"ωB97M-V": 329.4, "PBE0-D3(BJ)": 268.5, "r²SCAN-D4": 256.4, "ωB97M(2)": 336.4}, "agreement": "The 4 values agree on its sign. They span 80 kJ/mol, or 24% of ωB97M-V's.", "its_parts_kJ_per_mol": {"ωB97M-V electronic energy": 351.5, "spin–orbit shift": 0.0, "PBE0-D3(BJ) zero-point energy": -29.5, "heating to 298 K": 7.3}, "PBE0-D3(BJ)_entropy_at_298_K_J_per_mol_K": 278, "ωB97M-V_Gibbs_energy_at_1_bar_kJ_per_mol": {"298 K": 247, "500 K": 193, "700 K": 141}, "D3(BJ)_dispersion's_part_of_PBE0's_value_kJ_per_mol": 71.5}, "the_broken_bond_in_PBE0-D3(BJ)": {"ligand": "nacnac", "binds": "by 2 of its 2 possible donor atoms", "distances_Å": {"Ga–N": [2.104, 2.104]}, "sum_of_those_bonds'_orders": 0.96, "ligand's_intrinsic_charge_e": -0.29, "ligand's_Bader_charge_e": -0.62, "electronic_energy_to_part_the_unrelaxed_fragments_kJ_per_mol": 420, "their_relaxation_afterwards_kJ_per_mol": {"the rest": -84, "the ligand": -46}}, "ceilings_on_the_rate": {"method": "A rough ceiling, as no path was searched: the equilibrium constant, times the rate at which the two products would rejoin if every collision of hard spheres 5 Å across did so, and at most kT/h. A barrier to rejoining, a change of spin or the need to line up makes the real rate lower, perhaps by powers of ten. It's the forward rate alone, in the high-pressure limit, so a small molecule at a reactor's pressure can be far slower, and a surface far faster. The rates aren't checked against measurements, and an error of 10 kJ/mol changes one 8-fold at 300 °C. The methods share their entropies, whose error can be tenfold too, and isn't in the spread.", "200 °C": {"log10_of_the_rate_per_s": {"ωB97M-V": -12.5, "PBE0-D3(BJ)": -5.8, "r²SCAN-D4": -4.4, "ωB97M(2)": -13.3}, "spread_across_methods_in_powers_of_ten": 8.8, "in_ωB97M-V": {"set_by": "the products' parting", "ΔH_kJ_per_mol": 329, "log10_of_the_prefactor_of_exp(−ΔH/RT)_per_s": 23.9}}, "300 °C": {"log10_of_the_rate_per_s": {"ωB97M-V": -6.3, "PBE0-D3(BJ)": -0.7, "r²SCAN-D4": 0.4, "ωB97M(2)": -6.9}, "spread_across_methods_in_powers_of_ten": 7.3, "in_ωB97M-V": {"set_by": "the products' parting", "ΔH_kJ_per_mol": 329, "log10_of_the_prefactor_of_exp(−ΔH/RT)_per_s": 23.7}}, "400 °C": {"log10_of_the_rate_per_s": {"ωB97M-V": -2.0, "PBE0-D3(BJ)": 2.8, "r²SCAN-D4": 3.7, "ωB97M(2)": -2.5}, "spread_across_methods_in_powers_of_ten": 6.2, "in_ωB97M-V": {"set_by": "the products' parting", "ΔH_kJ_per_mol": 328, "log10_of_the_prefactor_of_exp(−ΔH/RT)_per_s": 23.5}}}, "species": [{"species": "Ga(nacnac)3", "name": "tris(N,N'-dimethyl-2,4-pentanediiminato)gallium", "formula": "C21H39GaN6", "spin": "singlet", "starts_relaxed": {"by the learned potential": 32, "by DFT, until clearly higher": 1}, "in_PBE0-D3(BJ)": {"bonds_to_the_centre": [{"ligand": "nacnac", "count": 1, "binds": "by 2 of its 2 possible donor atoms", "distances_Å": {"Ga–N": [2.104, 2.104]}, "sum_of_those_bonds'_orders": 0.96, "ligand's_intrinsic_charge_e": -0.29}, {"ligand": "nacnac", "count": 2, "binds": "by 2 of its 2 possible donor atoms", "distances_Å": {"Ga–N": [2.051, 2.088]}, "sum_of_those_bonds'_orders": 0.95, "ligand's_intrinsic_charge_e": -0.28}], "angles_degrees": {"N–Ga–N": [86, 88, 89, 92, 98, 174]}, "centre's_charge_e": {"intrinsic": 0.85, "Bader": 1.86}, "dipole_moment_D": 0.06, "highest_filled_level_eV": -4.98, "orbital_gap_eV": 4.51, "zero_point_energy_kJ_per_mol": 1535.9, "entropy_at_298_K_J_per_mol_K": 822, "strongest_harmonic_infrared_bands_[cm⁻¹,km/mol]": [[1552, 201], [1565, 762], [1587, 897], [1636, 815], [3010, 279]], "atoms_Å": "Ga 0.000 0.000 0.000; C -1.797 4.014 0.792; C -1.558 2.636 0.233; N -0.488 1.958 0.593; C 0.331 2.546 1.634; C -2.545 2.170 -0.644; C -2.625 0.932 -1.291; C -3.808 0.765 -2.209; N -1.753 -0.046 -1.161; C -1.925 -1.188 -2.037; H -2.625 4.497 0.278; H -2.042 3.966 1.856; H -0.909 4.641 0.697; H 0.990 3.335 1.249; H 0.953 1.772 2.072; H -0.269 2.980 2.437; H -3.352 2.858 -0.848; H -4.510 1.585 -2.081; H -3.492 0.750 -3.255; H -4.328 -0.176 -2.020; H -2.708 -1.870 -1.682; H -2.181 -0.892 -3.057; H -0.992 -1.741 -2.081; C -0.914 -2.010 3.767; C -0.164 -1.337 2.652; N -0.821 -0.602 1.780; C -2.228 -0.357 1.994; C 1.222 -1.536 2.619; C 2.162 -0.789 1.894; C 3.607 -1.009 2.241; N 1.840 0.101 0.982; C 2.876 0.984 0.501; H -0.256 -2.663 4.337; H -1.335 -1.272 4.453; H -1.750 -2.598 3.381; H -2.572 0.408 1.303; H -2.840 -1.253 1.823; H -2.440 -0.007 3.010; H 1.622 -2.233 3.341; H 4.192 -1.206 1.339; H 3.719 -1.848 2.924; H 4.038 -0.124 2.715; H 3.388 1.501 1.320; H 3.631 0.458 -0.093; H 2.431 1.744 -0.138; C 2.014 -3.787 -0.819; C 1.539 -2.368 -0.958; N 0.397 -2.008 -0.415; C -0.460 -3.044 0.110; C 2.345 -1.508 -1.717; C 2.003 -0.233 -2.187; C 2.872 0.339 -3.272; N 0.981 0.464 -1.739; C 0.644 1.706 -2.395; H 2.015 -4.089 0.231; H 3.018 -3.901 -1.221; H 1.354 -4.477 -1.351; H -0.662 -3.825 -0.630; H -1.415 -2.608 0.395; H -0.040 -3.522 1.002; H 3.259 -1.931 -2.107; H 3.225 1.339 -3.008; H 2.313 0.436 -4.206; H 3.732 -0.302 -3.458; H -0.320 2.056 -2.034; H 0.572 1.597 -3.481; H 1.378 2.498 -2.192"}}, {"species": "Ga(nacnac)2", "name": "bis(N,N'-dimethyl-2,4-pentanediiminato)gallium", "formula": "C14H26GaN4", "spin": "doublet", "⟨S²⟩_in_ωB97M-V": 0.775, "starts_relaxed": {"by the learned potential": 32, "by DFT, until clearly higher": 1}, "in_PBE0-D3(BJ)": {"bonds_to_the_centre": [{"ligand": "nacnac", "count": 2, "binds": "by 2 of its 2 possible donor atoms", "distances_Å": {"Ga–N": [1.884, 1.884]}, "sum_of_those_bonds'_orders": 1.37, "ligand's_intrinsic_charge_e": -0.49}], "angles_degrees": {"N–Ga–N": [102, 114]}, "centre's_charge_e": {"intrinsic": 0.98, "Bader": 1.78}, "centre's_intrinsic_spin_population": 0.0, "dipole_moment_D": 0.0, "highest_filled_level_eV": -2.23, "orbital_gap_eV": 1.14, "zero_point_energy_kJ_per_mol": 1010.0, "entropy_at_298_K_J_per_mol_K": 664, "strongest_harmonic_infrared_bands_[cm⁻¹,km/mol]": [[175, 1513], [628, 4105], [739, 1979], [1150, 3656], [1192, 1570]], "atoms_Å": "Ga 0.000 0.000 0.000; C 3.555 2.274 0.051; C 2.527 1.226 0.343; N 1.344 1.282 -0.313; C 1.091 2.334 -1.269; C 2.837 0.238 1.280; C 2.074 -0.841 1.733; C 2.672 -1.752 2.758; N 0.821 -1.101 1.289; C 0.089 -2.235 1.800; H 3.185 3.279 0.272; H 3.847 2.273 -1.004; H 4.450 2.106 0.647; H 0.091 2.203 -1.686; H 1.129 3.332 -0.817; H 1.798 2.321 -2.106; H 3.820 0.321 1.724; H 2.736 -2.783 2.396; H 2.075 -1.778 3.675; H 3.676 -1.424 3.019; H -0.891 -2.271 1.322; H -0.077 -2.177 2.882; H 0.589 -3.188 1.592; C -4.043 1.145 0.397; C -2.778 0.529 -0.112; N -1.632 0.743 0.576; C -1.642 1.552 1.772; C -2.839 -0.241 -1.276; C -1.826 -0.918 -1.958; C -2.187 -1.673 -3.199; N -0.534 -0.925 -1.551; C 0.463 -1.648 -2.305; H -4.878 0.891 -0.252; H -4.283 0.803 1.408; H -3.972 2.237 0.445; H -2.286 1.137 2.556; H -1.971 2.580 1.583; H -0.630 1.603 2.176; H -3.823 -0.326 -1.717; H -1.949 -2.738 -3.110; H -1.642 -1.302 -4.072; H -3.252 -1.582 -3.402; H 0.564 -1.278 -3.332; H 0.253 -2.722 -2.358; H 1.432 -1.529 -1.820"}}, {"species": "nacnac", "name": "the neutral radical of the N,N'-dimethyl-2,4-pentanediiminato ligand", "formula": "C7H13N2", "smiles": "C[N]C(C)=CC(C)=NC", "spin": "doublet", "⟨S²⟩_in_ωB97M-V": 0.799}], "notes_on_the_results": {"doubts": ["The DFT code warned of Ga(nacnac)2 in ωB97M-V (changed spin), so that method's value is less sure.", "The DFT code warned of Ga(nacnac)2 in ωB97M(2) (changed spin), so that method's value is less sure.", "The DFT code warned of Ga(nacnac)2 in r²SCAN-D4 (changed spin), so that method's value is less sure."]}, "run_times": ["search over shapes, conformers and spins, with the learned potential OrbMol-v2, 3 runs (22 to 67 atoms): 84 to 865 s each on 4 vCPUs (AMD EPYC).", "PBE0-D3(BJ) relaxations and vibrations, in the DFT code (67 atoms): 94 s on one H200.", "single points in four functionals, with PBE0's charges and bond orders, in the DFT code (67 atoms): 48 s on one H200.", "PBE0-D3(BJ) relaxations and vibrations, in the DFT code (45 atoms): 5,068 s on 16 vCPUs (AMD EPYC).", "single points in four functionals, with PBE0's charges and bond orders, in the DFT code (45 atoms): 1,313 s on 16 vCPUs (Intel Xeon).", "PBE0-D3(BJ) relaxations and vibrations, in the DFT code (22 atoms): 94 s on 8 vCPUs (AMD EPYC).", "single points in four functionals, with PBE0's charges and bond orders, in the DFT code (22 atoms): 58 s on 8 vCPUs (AMD EPYC).", "PBE0-D3(BJ) single points of the two unrelaxed fragments, in the DFT code (45 atoms): 31 s on 32 vCPUs (Intel Xeon)."]}